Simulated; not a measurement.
{"formula": "Na2Zn3(SeO3)4·2H2O", "space_group": "C2/c", "property": "relaxed structure and formation energy", "method": {"name": "r²SCAN+rVV10", "program": "dft", "known_error": "On layered crystals in our tests, it missed measured formation enthalpies by 0.08 eV per atom and volumes by 1.9% on average. Its competing phases and elements may have used any of our builds. Put on one zero, their energies agreed within 0.13 meV per atom in nine of ten, but about one magnetic run in fifty ended in another state."}, "notes": ["A learned potential took the relaxation's first steps, and DFT finished it. No distortion of lower symmetry was looked for, except any that an order of spins or orbitals brings, so the crystal may be unstable against one.", "The hull is built from a list of measured and predicted phases of these elements, in the same method. Most of those were relaxed by a learned potential and then loosely by DFT, which in a few left the potential's cell as it was.", "A label such as Zn1 counts that element's sites, in the structure's order.", "Our list of phases has no other structure of this formula, so none was compared.", "The gap in r²SCAN+rVV10 is typically 20 to 30% too narrow, by our tests."], "structure": {"cell": {"a": 14.534, "b": 6.475, "c": 14.815, "beta": 102.2}, "sites": [["Na", "8f", 0.1165, 0.1516, 0.4764], ["Zn", "4e", 0, 0.1553, 0.25], ["Zn", "8f", 0.0126, 0.342, 0.8806], ["H", "8f", 0.2015, 0.5007, 0.8827], ["H", "8f", 0.2307, 0.2715, 0.3824], ["Se", "8f", 0.1108, 0.3158, 0.0993], ["Se", "8f", 0.1561, 0.1363, 0.7604], ["O", "8f", 0.0085, 0.3436, 0.1438], ["O", "8f", 0.0581, 0.0913, 0.6746], ["O", "8f", 0.0689, 0.1976, -0.0029], ["O", "8f", 0.1141, 0.4329, 0.5735], ["O", "8f", 0.1195, 0.3419, 0.8151], ["O", "8f", 0.1384, 0.074, 0.3228], ["O", "8f", 0.2565, 0.1029, 0.5812]], "relaxed_in": "r²SCAN+rVV10", "before_relaxation": {"source": "a calculated one from the Materials Project", "space_group": "C2/c", "cell": {"a": 16.478, "b": 6.692, "c": 15.128, "beta": 107.44}, "sites": [["Na", "8f", 0.1052, 0.1361, 0.4909], ["Zn", "4e", 0, 0.177, 0.25], ["Zn", "8f", 0.0113, 0.3388, 0.8814], ["H", "8f", 0.2084, 0.4962, 0.889], ["H", "8f", 0.229, 0.2799, 0.3824], ["Se", "8f", 0.1036, 0.3252, 0.1069], ["Se", "8f", 0.1427, 0.1249, 0.7793], ["O", "8f", 0.0138, 0.3643, 0.1485], ["O", "8f", 0.0565, 0.099, 0.68], ["O", "8f", 0.0566, 0.2007, 0.0044], ["O", "8f", 0.1103, 0.4341, 0.5766], ["O", "8f", 0.1158, 0.3266, 0.836], ["O", "8f", 0.1195, 0.0882, 0.3326], ["O", "8f", 0.2445, 0.0928, 0.5919]]}}, "values": {"formation_energy_eV_per_atom": -1.278, "energy_above_hull_meV_per_atom": 7, "cohesive_energy_eV_per_atom": 3.77, "band_gap_eV": 4.41, "gap_is_direct": false, "least_direct_gap_eV": 4.57, "density_g_per_cm3": 3.83, "volume_Å3_per_atom": 12.62, "magnetic_order": "none", "dimensions_of_bonding": 2, "is_polar": false, "nearest_neighbours_Å": {"H–O": 0.97, "Se–O": 1.67, "Zn–O": 1.98, "Na–O": 2.31}, "neighbours": {"Na": "7 O at 2.31 to 2.82 Å [1 more O at 3.25 Å]", "Zn1": "6 O (2 at 2.01, 2 at 2.14 and 2 at 2.22 Å)", "Zn2": "5 O at 1.98 to 2.17 Å", "H1": "1 O at 0.98 Å, facing 1 O at 1.73 Å (O–H···O 174°)", "H2": "1 O at 0.97 Å, facing 1 O at 1.93 Å (O–H···O 147°)", "Se1 and Se2": "3 O at 1.67 to 1.76 Å [SeO₃ trigonal pyramid]", "O1": "1 Se at 1.76 Å, 2 Zn at 2.01 and 2.08 Å and 1 Na at 2.58 Å", "O2": "1 Se at 1.72 Å and 2 Zn at 2.00 and 2.22 Å", "O3": "1 Se at 1.69 Å, 1 Zn at 1.98 Å (Se–O–Zn 125°) and 2 Na at 2.40 and 2.82 Å", "O4 and O6": "1 Se at 1.67 to 1.70 Å, 1 Zn at 2.14 to 2.17 Å and 1 Na at 2.33 to 2.42 Å", "O5": "1 Se at 1.70 Å and 1 Zn at 2.00 Å (Se–O–Zn 126°)", "O7": "2 H at 0.97 and 0.98 Å (104° apart) and 2 Na at 2.31 and 2.71 Å (Na–O–Na 106°)"}, "shortest_distances_of_other_pairs_Å": {"Na–Zn": 3.35, "Zn–Zn": 3.74}, "lowest_mixture_of_other_formulas": [{"formula": "Na2Zn3(SeO3)4", "space_group": "C2/c", "share_of_atoms": 0.518, "formation_energy_eV_per_atom": -1.345}, {"formula": "ZnSeO3·2H2O", "space_group": "P2_1/c", "share_of_atoms": 0.407, "formation_energy_eV_per_atom": -1.149, "structure_is_by_analogy": true}, {"formula": "Na2SeO3", "space_group": "P2_1/c", "share_of_atoms": 0.074, "formation_energy_eV_per_atom": -1.611, "structure_is_from": "the Materials Project"}], "energy_above_that_mixture_meV_per_atom": 7}, "measured": ["Measured: density 3.589 g/cm³ (calculated from X-ray cell)."], "notes_on_the_results": {"notes": ["Through its 7 O, Na shares edges with 2 Na, 2 Zn and 1 Se, and corners with 2 Zn and 3 Se. Through its 6 O, Zn1 shares edges with 2 Na and 2 Se, and corners with 4 Zn (Zn–O–Zn 125 to 134°) and 2 Se. Through its 5 O, Zn2 shares edges with 1 Na and 1 Se, and corners with 2 Na, 2 Zn (Zn–O–Zn 125 to 134°) and 3 Se. Through its 3 O, Se1 shares edges with 1 Na and 1 Zn, and corners with 2 Na and 2 Zn. Through its 3 O, Se2 shares an edge with 1 Zn, and corners with 1 Na and 2 Zn.", "The strongest bonds, judged by their lengths, form layers, and the shortest contact between those is H–O at 1.73 Å. Between atoms other than H it is O–O at 2.70 Å.", "The formation energy is relative to bcc Na, hcp Zn, H₂ molecules, trigonal Se and O₂ molecules.", "No moments survive from a start with parallel spins.", "The band gap is indirect, from the zone-boundary point k = (0.5, 0.5, −0.5) to the zone-boundary point k = (1, 0, 0). The least direct gap lies at a point near k = (0.79, 0.3, −0.1). Here k is in the reciprocal axes of the conventional cell."]}, "run_times": {"relaxation_and_ground_state": ["The learned potential PET-MAD, first guess at the structure, which DFT may not use (54 atoms): 32 s on 4 vCPUs (Intel Xeon).", "r²SCAN+rVV10 single point, 2 runs (54 atoms): 16 s (16 k-points, spin-polarised) and 22 s (72 k-points) on 16 vCPUs (AMD EPYC).", "r²SCAN+rVV10 relaxation, 2 runs (54 atoms): 13 s (15 k-points, 2 steps) and 48 s (16 k-points, 15 steps) on 16 vCPUs (AMD EPYC).", "r²SCAN+rVV10 single point with band energies, 3 runs (54 atoms, 15 k-points): from 19 s (bands at 17 k-points) to 33 s (bands at 52 k-points) on 16 vCPUs (AMD EPYC), summing to 80 s.", "Together these used 50 vCPU-minutes."]}}